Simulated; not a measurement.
{"reaction": "VCl3Br → VCl3 + Br", "what": "Loss of Br from bromotrichlorovanadium as a radical, in the gas", "about": "Each species is calculated as one uncharged molecule in vacuum, in its lowest form found, whatever its form in a real solid, liquid or vapour. Molecules are chosen to fill series, and some have never been made.", "series": ["Loss of Br from MCl3Br as a radical, in the gas", "Loss of X from VCl3X as a radical, in the gas"], "method": {"program": "The DFT code, in Gaussian basis sets, with all electrons and scalar relativity (X2C).", "structures": "Shapes, conformers and spins were searched with the learned potential OrbMol-v2. The lowest few of each spin were then relaxed in PBE0-D3(BJ), which also gave the harmonic vibrations. That used x2c-TZVPPall on C and H, and the energies' basis on other atoms.", "energies": "Single points on those structures, each with a search for lower electronic states, in x2c-TZVPPall (quadruple zeta from K on) with added diffuse functions, and with no counterpoise correction. Open shells are unrestricted, and so is a singlet where that lowers it. Each species has the spin that is lowest in ωB97M-V, which is the main method. ωB97M(2) is a double hybrid. Its second-order term can fail badly for a partly filled d shell, above all in the first row.", "CCSD(T)": "On restricted Hartree–Fock orbitals, in x2c-TZVPPall, plus MP2's change on going to x2c-QZVPPall with added diffuse functions. Hf to Hg instead have cc-pwCVTZ-PP and cc-pwCVQZ-PP, with core potentials. The valence is correlated, with any shells just under it, and the rest is frozen. It isn't extrapolated to a complete basis. Where CCSD(T)'s reference wasn't Hartree–Fock's lowest determinant, both runs of MP2 kept that reference, by maximum overlap. ", "thermal_terms": "An ideal gas at 1 bar, of rigid rotors with PBE0-D3(BJ)'s unscaled harmonic vibrations. The entropy of modes under about 100 cm⁻¹ is damped by Grimme's formula. Only one conformer counts, so entropies and free energies of floppy molecules are rough. All the methods share these terms, and the spin–orbit shift.", "charges_and_bond_orders": "Intrinsic charges and spin populations come from the DFT code's own form of intrinsic atomic orbitals, and bond orders are Wiberg–Mayer indices in similar orbitals.", "spin_orbit_coupling": "Only degenerate radicals' first-order lowering is counted, from their PBE0 orbitals, or for a free atom from the DFT code's built-in PBE atom."}, "check_against_measurements": "On 30 measured transition metals' bond enthalpies (nearly all to F, Cl or methyl, and none of them to Zr or Hf), ωB97M-V is off by a mean of 18 kJ/mol (4.8%), and passes the marks that were set beforehand. Its changes between like molecules are 23% off, and 47 of the 49 clear ones have the right sign. The other methods' mean errors are PBE0-D3(BJ) 3.7%, r²SCAN-D4 6.2%, ωB97M(2) 5.3%, CCSD(T) 3.8% on 25. CCSD(T)'s leaves out 1 case with a free Cu atom or opposed spins, withheld by a rule made after this check showed that such values can be far off.", "check_of_the_search": "Of 139 random reactions that were searched again, with 2.5 times the effort and other random starts, 0 of 263 species and 2 of 32 saddles came out over 4 kJ/mol lower. The largest fall in a barrier was 41 kJ/mol (13%). The reaction enthalpies moved by a mean of 0.1 kJ/mol (0.04%). That leaves out 1 whose repeat hadn't ended.", "doubts": ["Some of these results are doubtful; see the notes after them."], "products_less_reactants": {"enthalpy_at_298_K_kJ_per_mol": {"ωB97M-V": 201.2, "PBE0-D3(BJ)": 230.8, "r²SCAN-D4": 274.4, "ωB97M(2)": 259.1, "CCSD(T)": 239.2}, "agreement": "The 5 values agree on its sign. They span 73 kJ/mol, or 36% of ωB97M-V's.", "its_parts_kJ_per_mol": {"ωB97M-V electronic energy": 219.0, "spin–orbit shift": -15.7, "PBE0-D3(BJ) zero-point energy": -4.0, "heating to 298 K": 2.0}, "PBE0-D3(BJ)_entropy_at_298_K_J_per_mol_K": 132, "ωB97M-V_Gibbs_energy_at_1_bar_kJ_per_mol": {"298 K": 162, "500 K": 135, "700 K": 108}, "D3(BJ)_dispersion's_part_of_PBE0's_value_kJ_per_mol": 10.1}, "the_broken_bond_in_PBE0-D3(BJ)": {"ligand": "Br", "distances_Å": {"V–Br": 2.272}, "bond_order": 1.09, "relaxed_force_constant_N_per_m": 232, "ligand's_intrinsic_charge_e": -0.25, "ligand's_Bader_charge_e": -0.42, "electronic_energy_to_part_the_unrelaxed_fragments_kJ_per_mol": 279, "their_relaxation_afterwards_kJ_per_mol": {"the rest": -31, "the ligand": 0}}, "ceilings_on_the_rate": {"method": "A rough ceiling, as no path was searched: the equilibrium constant, times the rate at which the two products would rejoin if every collision of hard spheres 5 Å across did so, and at most kT/h. A barrier to rejoining, a change of spin or the need to line up makes the real rate lower, perhaps by powers of ten. It's the forward rate alone, in the high-pressure limit, so a small molecule at a reactor's pressure can be far slower, and a surface far faster. The rates aren't checked against measurements, and an error of 10 kJ/mol changes one 8-fold at 300 °C. The methods share their entropies, whose error can be tenfold too, and isn't in the spread.", "200 °C": {"log10_of_the_rate_per_s": {"ωB97M-V": -5.6, "PBE0-D3(BJ)": -8.8, "r²SCAN-D4": -13.6, "ωB97M(2)": -11.9, "CCSD(T)": -9.8}, "spread_across_methods_in_powers_of_ten": 8.1, "in_ωB97M-V": {"set_by": "the products' parting", "ΔH_kJ_per_mol": 201, "log10_of_the_prefactor_of_exp(−ΔH/RT)_per_s": 16.6}}, "300 °C": {"log10_of_the_rate_per_s": {"ωB97M-V": -1.7, "PBE0-D3(BJ)": -4.4, "r²SCAN-D4": -8.4, "ωB97M(2)": -7.0, "CCSD(T)": -5.2}, "spread_across_methods_in_powers_of_ten": 6.7, "in_ωB97M-V": {"set_by": "the products' parting", "ΔH_kJ_per_mol": 201, "log10_of_the_prefactor_of_exp(−ΔH/RT)_per_s": 16.6}}, "400 °C": {"log10_of_the_rate_per_s": {"ωB97M-V": 1.0, "PBE0-D3(BJ)": -1.3, "r²SCAN-D4": -4.7, "ωB97M(2)": -3.5, "CCSD(T)": -1.9}, "spread_across_methods_in_powers_of_ten": 5.7, "in_ωB97M-V": {"set_by": "the products' parting", "ΔH_kJ_per_mol": 200, "log10_of_the_prefactor_of_exp(−ΔH/RT)_per_s": 16.5}}}, "species": [{"species": "VCl3Br", "name": "bromotrichlorovanadium", "formula": "BrCl3V", "spin": "doublet", "⟨S²⟩_in_ωB97M-V": 0.762, "starts_relaxed": {"by the learned potential": 16, "by DFT, until clearly higher": 5}, "in_PBE0-D3(BJ)": {"bonds_to_the_centre": [{"ligand": "Cl", "count": 3, "distances_Å": {"V–Cl": 2.124}, "bond_order": 1.04, "relaxed_force_constant_N_per_m": 276, "ligand's_intrinsic_charge_e": -0.29}, {"ligand": "Br", "count": 1, "distances_Å": {"V–Br": 2.272}, "bond_order": 1.09, "relaxed_force_constant_N_per_m": 232, "ligand's_intrinsic_charge_e": -0.25}], "angles_degrees": {"Br–V–Cl": [107, 110], "Cl–V–Cl": [107, 111]}, "centre's_charge_e": {"intrinsic": 1.14, "Bader": 1.84}, "centre's_intrinsic_spin_population": 1.04, "dipole_moment_D": 0.25, "highest_filled_level_eV": -7.98, "orbital_gap_eV": 3.2, "zero_point_energy_kJ_per_mol": 13.8, "entropy_at_298_K_J_per_mol_K": 385, "strongest_harmonic_infrared_bands_[cm⁻¹,km/mol]": [[109, 3], [329, 16], [446, 99], [487, 142], [515, 112]], "atoms_Å": "V 0.000 0.000 0.000; Cl 0.095 1.710 1.256; Cl 0.062 -1.797 1.132; Cl -1.806 -0.039 -1.120; Br 1.788 0.108 -1.399"}}, {"species": "VCl3", "name": "vanadium trichloride", "formula": "Cl3V", "spin": "triplet", "⟨S²⟩_in_ωB97M-V": 2.016, "spins_tried": ["singlet", "triplet"], "electronic_energies_of_other_low_spins_over_this_one_kJ_per_mol": {"broken-symmetry singlet (a mixture of spins, with ⟨S²⟩ = 0.93 in ωB97M-V)": {"ωB97M-V": 37.4, "PBE0-D3(BJ)": 37.2, "r²SCAN-D4": 33.5, "ωB97M(2)": 37.1}}, "starts_relaxed": {"by the learned potential": 22, "by DFT, until clearly higher": 10}, "in_PBE0-D3(BJ)": {"bonds_to_the_centre": [{"ligand": "Cl", "count": 1, "distances_Å": {"V–Cl": 2.143}, "bond_order": 0.99, "relaxed_force_constant_N_per_m": 260, "ligand's_intrinsic_charge_e": -0.38}, {"ligand": "Cl", "count": 2, "distances_Å": {"V–Cl": 2.154}, "bond_order": 0.94, "relaxed_force_constant_N_per_m": 244, "ligand's_intrinsic_charge_e": -0.4}], "angles_degrees": {"Cl–V–Cl": [114, 123]}, "centre's_charge_e": {"intrinsic": 1.19, "Bader": 1.69}, "centre's_intrinsic_spin_population": 2.1, "dipole_moment_D": 0.61, "highest_filled_level_eV": -7.94, "orbital_gap_eV": 3.92, "zero_point_energy_kJ_per_mol": 9.8, "entropy_at_298_K_J_per_mol_K": 342, "strongest_harmonic_infrared_bands_[cm⁻¹,km/mol]": [[457, 253], [515, 155]], "atoms_Å": "V 0.000 0.000 0.000; Cl -0.416 1.037 -1.829; Cl -1.446 -0.212 1.583; Cl 1.902 -0.922 0.418"}}, {"species": "Br", "name": "bromine atom", "formula": "Br", "smiles": "[Br]", "spin": "doublet", "⟨S²⟩_in_ωB97M-V": 0.752}], "notes_on_the_results": {"doubts": ["ωB97M-V's reaction energy is 38 kJ/mol below CCSD(T)'s 257 (both electronic), so the main value is unsure.", "The DFT code warned of VCl3 in CCSD(T) (reference not lowest), so that method's value is less sure."]}, "run_times": ["search over shapes, conformers and spins, with the learned potential OrbMol-v2, 2 runs (4 to 5 atoms): 16 to 22 s each on 4 vCPUs (AMD EPYC).", "PBE0-D3(BJ) relaxations and vibrations, in the DFT code, 3 runs (1 to 5 atoms): 7 to 1,987 s each on 4 vCPUs (AMD EPYC, Intel Xeon).", "single points in four functionals, with PBE0's charges and bond orders, in the DFT code, 4 runs (1 to 5 atoms): 12 to 316 s each on 4 vCPUs (AMD EPYC, Intel Xeon).", "CCSD(T) in a triple-zeta basis, and MP2 in a quadruple-zeta one, in the DFT code, 3 runs (4 to 5 atoms): 138 to 1,772 s each on 8 vCPUs (AMD EPYC).", "CCSD(T) in a triple-zeta basis, and MP2 in a quadruple-zeta one, in the DFT code (1 atoms): 4 s on 4 vCPUs (AMD EPYC).", "PBE0-D3(BJ) single points of the two unrelaxed fragments, in the DFT code (4 atoms): 17 s on 4 vCPUs (AMD EPYC)."]}